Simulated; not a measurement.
{"formula": "Sm2NiMnO6", "space_group": "P2_1/c", "property": "magnetic ground state among collinear orders", "method": {"name": "r²SCAN+U (U = 2.4 eV on Ni and 1.7 eV on Mn)", "program": "our DFT code", "known_error": "On oxides and halides with a U in our tests, it told rightly whether a magnet has a net moment or is an antiferromagnet in 158 of 184, missed measured ordered moments by 0.3 μB on average, and gave an order to 10 of 11 that really have none. Its competing phases and elements may have used one too. Put on one zero, their energies agreed within 0.13 meV per atom in nine of ten, but about one magnetic run in fifty ended in another state."}, "notes": ["The moments are spins alone, and a site's is that within a sphere whose radius is about 0.4 of its atom's shortest bond.", "Sm is calculated as trivalent, with its 4f electrons held in the core, so their moment and levels are left out. Its PAW file is pslibrary's, regenerated with an added f projector that was set by agreement with VASP.", "Sm's empty 4f level may really lie below the conduction band, and narrow the gap.", "In our tests on oxides, the gap in r²SCAN with a U missed measured ones by 0.5 eV on average, and was about as often too wide as too narrow."], "caution": "Some of these results are doubtful; see the notes after them.", "values": {"magnetic_order_without_4f_moments": "ferromagnetic", "kind_of_order_is_decided_in_this_method": true, "net_moment_without_4f_moments_μB_per_formula_unit": 5.0, "magnetisation_without_4f_moments_T": 0.52, "site_moments_without_4f_moments_μB": {"Ni": 1.65, "Mn": 2.72}, "list_of_orders": [{"order": "parallel spins", "energy_meV_per_magnetic_atom": 0}, {"order": "spins opposed in half of the Mn–Ni pairs at 3.80 Å, none at 3.84 Å and none of the Ni–Ni pairs at 5.33 Å", "energy_meV_per_magnetic_atom": 10.1}, {"order": "spins opposed in none of the Mn–Ni pairs at 3.80 Å, half at 3.84 Å and none of the Ni–Ni pairs at 5.33 Å", "energy_meV_per_magnetic_atom": 19.6}, {"order": "Mn opposed to Ni (spins opposed in all of the Mn–Ni pairs at 3.80 Å, all at 3.84 Å and none of the Ni–Ni pairs at 5.33 Å)", "energy_meV_per_magnetic_atom": 67}]}, "structure": {"cell": {"a": 5.33, "b": 5.533, "c": 9.277, "beta": 124.92}, "sites": [["Sm", "4e", 0.2351, 0.0594, 0.7494], ["Ni", "2a", 0, 0, 0], ["Mn", "2d", 0.5, 0, 0.5], ["O", "4e", 0.1666, 0.1953, 0.4547], ["O", "4e", 0.259, 0.7141, 0.4519], ["O", "4e", 0.3474, 0.0236, 0.2584]], "relaxed_in": "r²SCAN+U (U = 2.4 eV on Ni and 1.7 eV on Mn)", "starting_structure": "a calculated one from the Materials Project"}, "ground_state": {"method": "r²SCAN+U", "program": "our DFT code", "energy_above_hull_meV_per_atom": 0}, "notes_on_the_results": {"notes": ["By their coarse meshes of k-points, the list's energies can be several meV off.", "The pairs that O bridges at over 140° are Mn–O–Ni at 3.80 Å (151°) and 3.84 Å (150 to 151°).", "This is the lowest state found from 19 collinear starts. The list's distances and energies, per Ni or Mn atom, are from rougher runs with fewer k-points, on the structure relaxed from parallel spins. With the two compared states relaxed and with the full k-points, the best other state of short period (spins opposed in all of the Mn–Ni pairs at 3.80 Å, none at 3.84 Å and none of Ni–Ni at 5.33 Å) lies 21 meV per Ni or Mn atom higher. An order that turns over less often, as with two layers up and two down, lies closer to parallel spins, at +9.2 meV per Ni or Mn atom with the full k-points, but isn't counted as the best other state. At least one more order whose period is longer than the shortest in its direction lies closer too, and isn't counted either. The list leaves out further states, from +19.7 up."]}}